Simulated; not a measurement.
{"formula": "BiB2O4F", "space_group": "P3_2", "property": "point defect", "of": {"defect": "N on O's site", "site": ["O", "3a", 0.1529, 0.3528, 0.6007]}, "method": {"name": "DD-RSH-CAM supercell at one k-point, with the atoms held where r²SCAN left them after a search in PBEsol, and corrected for its size", "program": "VASP 6.6.1, with our DFT code for the band gap and the permittivities, and pydefect 0.10.1 for the correction", "known_error": "Four deep acceptors' levels were 0.4 to 1.2 eV deeper than measured."}, "notes": ["Only the nearest neighbours are listed, so longer bonds may be left out.", "The remaining notes are on the crystal's structure and ground state.", "With spin–orbit coupling a gap in r²SCAN is usually too narrow, so it needn't be nearer the real one than the gap without."], "caution": "Some of these results are doubtful; see the notes after them.", "values": {"host_band_gap_eV": 7.4, "stable_charges": [1, 0, -1], "transition_levels": [{"charges": "+1/0", "above_valence_band_eV": 1.49, "below_conduction_band_eV": 5.91}, {"charges": "0/-1", "above_valence_band_eV": 3.13, "below_conduction_band_eV": 4.27}]}, "structure": {"cell": {"a": 6.722, "c": 6.47}, "sites": [["Bi", "3a", 0.0393, 0.4331, 0], ["B", "3a", 0.017, 0.3965, 0.4506], ["B", "3a", 0.0237, 0.9035, 0.0018], ["O", "3a", 0.0375, 0.0946, 0.886], ["O", "3a", 0.149, 0.5914, 0.3149], ["O", "3a", 0.1529, 0.3528, 0.6007], ["O", "3a", 0.3108, 0.1089, 0.6404], ["F", "3a", 0.5763, 0.1445, 0.9025]], "relaxed_in": "r²SCAN", "starting_structure": "a measured one from the Crystallography Open Database"}, "ground_state": {"method": "r²SCAN", "program": "our DFT code", "energy_above_hull_meV_per_atom": 0, "magnetic_order": "none"}, "notes_on_the_results": {"notes": ["Charges from +1 to −1 were calculated, in a supercell of 72 atoms whose images lie 9.3 Å apart. There, at one mean-value k-point, away from Γ, VASP relaxed twelve defect structures with PBEsol, and then, with r²SCAN, the best at each charge that the defect held. A relaxation stops, often at its first step in the second functional, once it is predicted to gain under 4 meV more in the first or 8 meV in the second, and that gain is counted. One that runs out of steps may have up to 50 meV left. The size correction (after Kumagai and Oba) uses a static permittivity of 12.3 to 14.9 by axis. Of three sites it is on the one that is lowest at a charge of −1, by 0.40 and 0.54 eV in PBEsol. Its other charges were started only there, and on another site its levels may differ. Of the four sites that O has, only three were calculated.", "VASP then ran DD-RSH-CAM on three of the defect's structures and on the perfect cell, with the atoms held. Those are the states that were stable in r²SCAN or might become so, and the hybrid hasn't tested any other charge. The valence-band top is the perfect cell's highest level, moved by r²SCAN's step from its k-point to the true top, and the gap of 7.4 eV is DD-RSH-CAM's by our DFT code. These values leave out spin–orbit coupling, which narrows the ground state's gap by 0.91 eV. DD-RSH-CAM's share of exact exchange falls from 100% at short range to 28% at long range, which is the inverse of the crystal's electronic permittivity, and is half way between at 0.3 Å.", "As the Fermi level rises through the gap, the defect's charge goes from +1 to 0, then −1. (+1/0) lies 1.49 eV above the valence-band top and 5.91 eV below the conduction-band bottom. (0/−1) lies 3.13 eV above the valence-band top and 4.27 eV below the conduction-band bottom.", "Counting from the valence-band top, the study from r²SCAN's energies, in HSE06's gap of 6.0 eV, has (+1/0) at 0.52 eV; (0/−1) at 2.04 eV. That puts (+1/0) 5.43 eV and (0/−1) 3.91 eV below HSE06's conduction-band bottom.", "At a charge of −1, it has 2 B at 1.50 Å and 1 Bi at 2.26 Å, where O had 2 B at 1.47 Å. At a charge of 0, with one unpaired electron and 73% of the atoms' spin on one N, it has 2 B at 1.53 Å, where O had 2 B at 1.47 Å. At a charge of +1, it has 2 B at 1.49 to 1.58 Å and 1 F at 1.55 Å, where O had 2 B at 1.47 Å, and one F atom has moved 0.9 Å towards the defect's site.", "At a charge of +1, DD-RSH-CAM leaves a force of 1.1 eV/Å, net of any in the perfect cell, on an atom, so that state might gain up to some tenths of an eV by relaxing.", "In the study in r²SCAN, the last hole at a charge of +1 is bound hardly more deeply, if at all, than one that traps itself in the perfect crystal, which gains 0.90 eV with its self-interaction avoided. So it may belong or pass to the host, and that charge may not be stable. In our tests on nine oxides of Zn, Cd or main-group metals, DD-RSH-CAM's gap was always wider than the measured one, by 0.7 eV on average. So this gap may be too wide, and levels may lie nearer one edge or both than is given.", "The remaining notes are on the crystal's structure and ground state.", "Without spin–orbit coupling, a wide gap in r²SCAN of an oxide of Bi is typically within about 10% of the measured edge of absorption."]}, "run_times": {"this_property": ["Our DFT code, r²SCAN DFPT permittivity and Born charges with their ground state (24 atoms, 4×4×4 k-mesh, further k-points of its own for the field's response): 11 s on 16 vCPUs (AMD EPYC).", "Our DFT code, RPA@r²SCAN dielectric matrix at one q-point with its ground state (24 atoms, 3 k-points, 1,056 empty bands, 150 eV screening cutoff): 36 s on 16 vCPUs (AMD EPYC).", "Our DFT code, DD-RSH-CAM single point (24 atoms, 3×3×3 k-mesh): 43 s on 16 vCPUs (AMD EPYC).", "Our DFT code, DD-RSH-CAM's screened stand-in single point with band energies (24 atoms, 3×3×3 k-mesh, bands at 4 k-points): 90 s on 16 vCPUs (AMD EPYC).", "Our DFT code, r²SCAN single point (24 atoms, 4×4×4 k-mesh): 18 s on 4 vCPUs (AMD EPYC).", "Our DFT code, HSE06 single point with band energies (24 atoms, 3×3×3 k-mesh, bands at 4 k-points): 93 s on 16 vCPUs (AMD EPYC).", "Our DFT code, r²SCAN single point with band energies (24 atoms, 96 k-points, bands at 4 k-points): 23 s on 4 vCPUs (AMD EPYC).", "Our DFT code, r²SCAN DFPT Γ-point phonons, permittivity and Born charges with their ground state (24 atoms, 4×4×4 k-mesh, further k-points of its own for the field's response): 48 s on 16 vCPUs (AMD EPYC).", "pydefect, finite-size charge corrections, 13 runs: 2 to 3 s each on 4 vCPUs (AMD EPYC), summing to 36 s.", "Its runs, timed or not, include those on the perfect crystal, and the semilocal search for the defect's structures."]}}